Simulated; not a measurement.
{"formula": "Rb3LiMn2Br9", "space_group": "P-3m1", "property": "relaxed structure and formation energy", "method": {"name": "r²SCAN+U+rVV10 (U = 1.7 eV on Mn)", "program": "dft", "known_error": "On oxides and halides with a U in our tests, it missed measured formation enthalpies by 0.03 eV per atom and volumes by 2% on average. Its competing phases and elements may have used any of our builds. Put on one zero, their energies agreed within 0.13 meV per atom in nine of ten, but about one magnetic run in fifty ended in another state."}, "notes": ["A learned potential took the relaxation's first steps, and DFT finished it. No distortion of lower symmetry was looked for, except any that an order of spins or orbitals brings, so the crystal may be unstable against one.", "The hull is built from a list of measured and predicted phases of these elements, in the same method. Most of those were relaxed by a learned potential and then loosely by DFT, which in a few left the potential's cell as it was.", "The energies of the metals with a U, and of O₂, F₂ and Cl₂, each have a shift that is fitted to measured formation enthalpies.", "The states at the Fermi level are averaged over about 0.1 eV.", "A label such as Rb1 counts that element's sites, in the structure's order.", "The formation energy is relative to bcc Rb, bcc Li, Mn's fitted energy and solid Br₂.", "Our list of phases has no other structure of this formula, so none was compared.", "r²SCAN+U+rVV10 can choose the wrong magnetic order, or give one to a crystal that really has none."], "caution": "Some of these results are doubtful; see the notes after them.", "structure": {"cell": {"a": 7.426, "c": 9.143}, "sites": [["Rb", "1a", 0, 0, 0], ["Rb", "2d", "1/3", "2/3", 0.3417], ["Li", "1b", 0, 0, 0.5], ["Mn", "2d", "1/3", "2/3", 0.8257], ["Br", "3e", 0.5, 0, 0], ["Br", "6i", 0.1674, 0.8326, 0.6724]], "relaxed_in": "r²SCAN+U+rVV10 (U = 1.7 eV on Mn)", "before_relaxation": {"source": "a calculated one from the Alexandria database", "space_group": "P-3m1", "cell": {"a": 7.536, "c": 9.285}, "sites": [["Rb", "1a", 0, 0, 0], ["Rb", "2d", "1/3", "2/3", 0.3395], ["Li", "1b", 0, 0, 0.5], ["Mn", "2d", "1/3", "2/3", 0.8267], ["Br", "3e", 0.5, 0, 0], ["Br", "6i", 0.1698, 0.8302, 0.6757]]}}, "values": {"formation_energy_eV_per_atom": -1.541, "energy_above_hull_meV_per_atom": 22, "band_gap_eV": 0.0, "states_at_fermi_level_per_eV_per_atom": 0.13, "unenhanced_sommerfeld_coefficient_mJ_per_K2_per_mol_of_atoms": 0.3, "density_g_per_cm3": 4.15, "volume_Å3_per_atom": 29.11, "magnetic_order": "ferromagnetic", "kind_of_order_is_decided_in_this_method": true, "net_moment_μB_per_formula_unit": 9.0, "dimensions_of_bonding": 3, "is_polar": false, "nearest_neighbours_Å": {"Mn–Br": 2.55, "Li–Br": 2.67, "Rb–Br": 3.69}, "neighbours": {"Rb1": "12 Br (6 at 3.69 and 6 at 3.71 Å) [RbBr₁₂ cuboctahedron]", "Rb2": "12 Br (3 at 3.70, 6 at 3.71 and 3 at 3.79 Å) [RbBr₁₂ cuboctahedron]", "Li": "6 Br at 2.67 Å [LiBr₆ octahedron]", "Mn": "6 Br (3 at 2.55 and 3 at 2.67 Å) [MnBr₆ octahedron]", "Br1": "2 Mn at 2.67 Å (180° apart) and 4 Rb (2 at 3.71 and 2 at 3.79 Å)", "Br2": "1 Mn at 2.55 Å, 1 Li at 2.67 Å and 4 Rb (1 at 3.69, 1 at 3.70 and 2 at 3.71 Å)"}, "lowest_mixture_of_other_formulas": [{"formula": "RbMnBr3", "space_group": "Pnma", "share_of_atoms": 0.611, "formation_energy_eV_per_atom": -1.585, "structure_is_by_analogy": true}, {"formula": "LiBr", "space_group": "Fm-3m", "share_of_atoms": 0.133, "formation_energy_eV_per_atom": -1.736, "structure_is_from": "the Materials Project"}, {"formula": "RbBr3", "space_group": "Pnma", "share_of_atoms": 0.133, "formation_energy_eV_per_atom": -1.063, "structure_is_by_analogy": true}, {"formula": "Rb4MnBr6", "space_group": "R-3c", "share_of_atoms": 0.122, "formation_energy_eV_per_atom": -1.812, "structure_is_by_analogy": true}], "energy_above_that_mixture_meV_per_atom": 22}, "notes_on_the_results": {"notes": ["Through its 6 Br, Li shares corners with 6 Mn. Through its 6 Br, Mn shares corners with 3 Li and 3 Mn (Mn–Br–Mn 180°). That count leaves out Rb.", "The Mn ions lie on a symmetry axis and, by a rough count from the net moment, may have their d level partly filled, and no run started from a Jahn–Teller distortion that alternates from ion to ion. So r²SCAN+U+rVV10 could have missed a gap that needs such a distortion, or an order of the orbitals or charges.", "Occupations of the d shells' natural orbitals, out of 1 for each spin, with U = 1.7 eV on Mn: Mn, majority 1.00 × 3, 0.93 × 2 and minority 0.13 × 2, 0.04 × 3.", "The electrons with a U may settle in several states, and this is the lowest that a search found in this cell.", "Its Fermi level lies about 0.3 eV below a gap of about 2.9 eV, with 1 hole between them for every 15 atoms.", "The crystal comes out as a metal with its U, which suits insulators: a U favours moments, and an order of charges or orbitals that would open a gap can be missed."]}, "run_times": {"relaxation_and_ground_state": ["The learned potential PET-OMat, first guess at the structure, which DFT may not use (15 atoms): 8 s on 4 vCPUs (Intel Xeon).", "r²SCAN+U+rVV10 single point, 4 runs (15 atoms, 18 k-points, spin-polarised): from 19 s to 22 s (both of those: light settings) on 4 vCPUs (Intel Xeon), summing to 83 s.", "r²SCAN+U+rVV10 single point, 13 runs (spin-polarised): from 10 s (30 atoms, 50 k-points, light settings) to 68 s (60 atoms, 48 k-points, light settings) on 16 vCPUs, summing to 5.8 min.", "r²SCAN+U+rVV10 search for the lowest filling of the orbitals, 2 runs (15 atoms, 9 k-points, spin-polarised, light settings): 28 to 32 s each on 4 vCPUs (Intel Xeon).", "r²SCAN+U+rVV10 relaxation (15 atoms, 100 k-points, spin-polarised, 5 steps): 23 s on 16 vCPUs (Intel Xeon).", "r²SCAN+U+rVV10 single point with band energies, 2 runs (15 atoms, 288 k-points, spin-polarised): 29 s (bands at 38 k-points) and 32 s (bands at 84 k-points) on 16 vCPUs (Intel Xeon).", "Together these used 2.1 vCPU-hours."]}}